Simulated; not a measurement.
{"formula": "Ni3AuAs8", "space_group": "R-3", "property": "relaxed structure and formation energy", "method": {"name": "r²SCAN", "program": "dft", "known_error": "On compounds other than oxides and halides in our tests, it missed measured formation enthalpies by 0.06 eV per atom and volumes by 1.6% on average. Its competing phases and elements may have used any of our builds. Put on one zero, their energies agreed within 0.13 meV per atom in nine of ten, but about one magnetic run in fifty ended in another state."}, "notes": ["A learned potential took the relaxation's first steps, and DFT finished it. No distortion of lower symmetry was looked for, except any that an order of spins or orbitals brings, so the crystal may be unstable against one.", "The values with spin–orbit coupling rest on a further run, with no atom moved. All the others leave it out.", "The hull is built from a list of measured and predicted phases of these elements, in the same method. Most of those were relaxed by a learned potential and then loosely by DFT, which in a few left the potential's cell as it was.", "In our tests the cohesive energies of 22 transition metals missed by 0.4 eV per atom on average, and a compound carries its elements' errors in proportion.", "The states at the Fermi level are averaged over about 0.1 eV.", "A label such as As1 counts that element's sites, in the structure's order.", "The formation energy is relative to ferromagnetic fcc Ni, fcc Au and black As (not its usual form).", "Our list of phases has no other structure of this formula, so none was compared."], "values": {"formation_energy_eV_per_atom": -0.2, "energy_above_hull_meV_per_atom": 20, "cohesive_energy_eV_per_atom": 3.56, "band_gap_eV": 0.0, "states_at_fermi_level_per_eV_per_atom": 0.29, "unenhanced_sommerfeld_coefficient_mJ_per_K2_per_mol_of_atoms": 0.69, "density_g_per_cm3": 8.01, "volume_Å3_per_atom": 16.81, "magnetic_order": "none", "formation_energy_with_spin_orbit_eV_per_atom": -0.208, "band_gap_with_spin_orbit_eV": 0.0, "states_at_fermi_level_with_spin_orbit_per_eV_per_atom": 0.29, "dimensions_of_bonding": 3, "is_polar": false, "nearest_neighbours_Å": {"Ni–As": 2.38, "Au–As": 2.57}, "neighbours": {"Ni": "6 As (4 at 2.38 and 2 at 2.44 Å) [NiAs₆ octahedron, angles 85 to 95°]", "Au": "6 As at 2.57 Å [AuAs₆ octahedron, angles 85 to 95°]", "As1": "3 Ni at 2.44 Å and 1 As at 2.47 Å", "As2": "2 Ni at 2.38 Å, 1 As at 2.43 Å and 1 Au at 2.57 Å"}, "lowest_mixture_of_other_formulas": [{"formula": "NiAs2", "space_group": "Pnnm", "share_of_atoms": 0.75, "formation_energy_eV_per_atom": -0.28, "structure_is_from": "the Materials Project"}, {"formula": "Au2As3", "space_group": "C2/m", "share_of_atoms": 0.208, "formation_energy_eV_per_atom": -0.048, "structure_is_by_analogy": true}, {"formula": "As", "share_of_atoms": 0.042}], "energy_above_that_mixture_meV_per_atom": 20}, "structure": {"cell": {"a": 8.307, "c": 10.123}, "sites": [["Ni", "9d", 0.5, 0, 0.5], ["Au", "3b", 0, 0, 0.5], ["As", "6c", 0, 0, 0.1218], ["As", "18f", 0.005, 0.2663, 0.367]], "relaxed_in": "r²SCAN", "before_relaxation": {"source": "a calculated one, made by putting other elements into a structure from the Materials Project or the Crystallography Open Database and relaxing it with the learned potential PET-OMat", "space_group": "R-3", "cell": {"a": 8.338, "c": 10.236}, "sites": [["Ni", "9d", 0.5, 0, 0.5], ["Au", "3b", 0, 0, 0.5], ["As", "6c", 0, 0, 0.1222], ["As", "18f", 0.0032, 0.2665, 0.3668]]}}, "notes_on_the_results": {"notes": ["Through its 6 As, Ni shares corners with 8 Ni (Ni–As–Ni 117 to 121°) and 4 Au. Through its 6 As, Au shares corners with 12 Ni.", "The relaxed crystal is itself among the listed phases, one built by analogy with a form of Pd₃AuSb₈.", "No lower state came from starting with parallel spins."]}, "run_times": {"relaxation_and_ground_state": ["r²SCAN single point, 2 runs (12 atoms): 14 s (196 k-points, light settings) and 15 s (54 k-points, spin-polarised) on 4 vCPUs (AMD EPYC).", "r²SCAN single point, 3 runs (12 atoms): from 7 s (196 k-points, spin-polarised, light settings) to 11 s (432 k-points) on 16 vCPUs (AMD EPYC), summing to 25 s.", "r²SCAN relaxation (12 atoms, 196 k-points, 5 steps): 11 s on 16 vCPUs (AMD EPYC).", "r²SCAN single point with band energies (12 atoms, 250 k-points, bands at 178 k-points): 16 s on 16 vCPUs (AMD EPYC).", "r²SCAN single point with density of states (12 atoms, 108 k-points, 864-point k-mesh for the density of states): 10 s on 16 vCPUs (AMD EPYC).", "r²SCAN+SOC single point with density of states (12 atoms, 108 k-points, 864-point k-mesh for the density of states): 39 s on 16 vCPUs (AMD EPYC).", "Together these used 29 vCPU-minutes."]}}